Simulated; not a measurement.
{"formula": "Mg3Se2S", "space_group": "Cc", "property": "Raman spectrum", "method": {"name": "harmonic modes at Γ, from force constants by displacements in r²SCAN+rVV10, and Born charges and Raman tensors by perturbation theory in r²SCAN, with Placzek's formula for a powder's areas at 532 nm and 300 K, off resonance", "program": "The DFT code, with our own scripts for the modes, their symmetries and their areas", "known_error": "In our tests on 40 insulators, half of 110 measured Raman lines were met within 1.4%, and nine in ten within 7%; the line of largest area was the one that is measured strongest in 8 of 10 crystals (whose spectra we took from memory), and no efficiency was set against a measured one."}, "notes": ["Strongest means of largest area. Widths aren't calculated, and a narrow line may stand taller.", "Only a few kinds of bond are examined in naming a mode's motion, so it may also stretch others.", "The remaining notes are on the crystal's structure and ground state.", "The gap in r²SCAN+rVV10 is typically 20 to 30% too narrow, by our tests."], "caution": "Some of these results are doubtful; see the notes after them.", "values": {"lines_allowed_by_symmetry": 33, "strongest_line_cm-1": 301, "strongest_line_percent_of_area": 16, "strongest_line_efficiency_1e-9_per_cm_per_sr": 9.2, "total_efficiency_1e-9_per_cm_per_sr": 58, "lines": [{"frequency_cm-1": 62, "symmetry": "A″", "area_percent_of_strongest": "<1", "kinetic_energy_and_motion": "Se 68%, Mg 26%"}, {"frequency_cm-1": 63, "symmetry": "A′", "area_percent_of_strongest": 1, "kinetic_energy_and_motion": "Se 65%, Mg 26%"}, {"frequency_cm-1": 79, "symmetry": "A′", "area_percent_of_strongest": "<1", "kinetic_energy_and_motion": "Se 72%, Mg 25%"}, {"frequency_cm-1": 86, "symmetry": "A″", "area_percent_of_strongest": "<1", "kinetic_energy_and_motion": "Se 65%, Mg 27%"}, {"frequency_cm-1": 96, "symmetry": "A″", "area_percent_of_strongest": 1, "kinetic_energy_and_motion": "Se 57%, Mg 29%"}, {"frequency_cm-1": 101, "symmetry": "A′", "area_percent_of_strongest": 8, "kinetic_energy_and_motion": "Se 50%, Mg 32%, S 18%"}, {"frequency_cm-1": 121, "symmetry": "A′", "area_percent_of_strongest": 10, "kinetic_energy_and_motion": "Se 69%, Mg 23%"}, {"frequency_cm-1": 124, "symmetry": "A″", "area_percent_of_strongest": 7, "kinetic_energy_and_motion": "Se 65%, Mg 26%"}, {"frequency_cm-1": 132, "symmetry": "A″", "area_percent_of_strongest": 5, "kinetic_energy_and_motion": "Se 62%, Mg 27%"}, {"frequency_cm-1": 139, "symmetry": "A′", "area_percent_of_strongest": 5, "kinetic_energy_and_motion": "Se 40%, Mg 34%, S 26%"}, {"frequency_cm-1": 183, "symmetry": "A″", "area_percent_of_strongest": "<1", "kinetic_energy_and_motion": "Se 62%, S 23%"}, {"frequency_cm-1": 191, "symmetry": "A″", "area_percent_of_strongest": "<1", "kinetic_energy_and_motion": "Se 50%, S 31%, Mg 19%"}, {"frequency_cm-1": 197, "symmetry": "A′", "area_percent_of_strongest": 3, "kinetic_energy_and_motion": "Se 45%, S 34%, Mg 21%"}, {"frequency_cm-1": 203, "symmetry": "A′", "area_percent_of_strongest": 38, "kinetic_energy_and_motion": "Se 41%, S 38%, Mg 21%"}, {"frequency_cm-1": 221, "symmetry": "A″", "area_percent_of_strongest": 4, "kinetic_energy_and_motion": "S 41%, Se 32%, Mg 28%"}, {"frequency_cm-1": 271, "symmetry": "A″", "area_percent_of_strongest": 16, "kinetic_energy_and_motion": "Mg 77%, Se 22%; stretches Mg–Se"}, {"frequency_cm-1": 271, "symmetry": "A′", "area_percent_of_strongest": 13, "kinetic_energy_and_motion": "Mg 76%, Se 24%; stretches Mg–Se"}, {"frequency_cm-1": 276, "symmetry": "A″", "area_percent_of_strongest": "<1", "kinetic_energy_and_motion": "Mg 78%, Se 21%; stretches Mg–Se"}, {"frequency_cm-1": 277, "symmetry": "A′", "area_percent_of_strongest": 70, "kinetic_energy_and_motion": "Mg 77%, Se 23%; stretches Mg–Se"}, {"frequency_cm-1": 278, "symmetry": "A′", "area_percent_of_strongest": 54, "kinetic_energy_and_motion": "Mg 80%, Se 20%; stretches Mg–Se"}, {"frequency_cm-1": 280, "symmetry": "A′", "area_percent_of_strongest": 17, "kinetic_energy_and_motion": "Mg 80%, Se 20%; stretches Mg–Se"}, {"frequency_cm-1": 281, "symmetry": "A″", "area_percent_of_strongest": 57, "kinetic_energy_and_motion": "Mg 78%, Se 21%; stretches Mg–Se"}, {"frequency_cm-1": 292, "symmetry": "A′", "area_percent_of_strongest": 21, "kinetic_energy_and_motion": "Mg 90%; stretches Mg–Se"}, {"frequency_cm-1": 295, "symmetry": "A″", "area_percent_of_strongest": 15, "kinetic_energy_and_motion": "Mg 94%; stretches Mg–Se"}, {"frequency_cm-1": 301, "symmetry": "A′", "area_percent_of_strongest": 100, "kinetic_energy_and_motion": "Mg 90%; stretches Mg–Se"}, {"frequency_cm-1": 301, "symmetry": "A″", "area_percent_of_strongest": 42, "kinetic_energy_and_motion": "Mg 83%; stretches Mg–Se"}, {"frequency_cm-1": 315, "symmetry": "A″", "area_percent_of_strongest": "<1", "kinetic_energy_and_motion": "Mg 77%, S 21%; stretches Mg–S"}, {"frequency_cm-1": 322, "symmetry": "A″", "area_percent_of_strongest": 16, "kinetic_energy_and_motion": "Mg 77%, S 22%; stretches Mg–S and Mg–Se"}, {"frequency_cm-1": 326, "symmetry": "A′", "area_percent_of_strongest": 41, "kinetic_energy_and_motion": "Mg 59%, S 40%; stretches Mg–S"}, {"frequency_cm-1": 328, "symmetry": "A″", "area_percent_of_strongest": 5, "kinetic_energy_and_motion": "Mg 53%, S 46%; stretches Mg–S"}, {"frequency_cm-1": 330, "symmetry": "A′", "area_percent_of_strongest": 29, "kinetic_energy_and_motion": "Mg 55%, S 44%; stretches Mg–S"}, {"frequency_cm-1": 335, "symmetry": "A′", "area_percent_of_strongest": 30, "kinetic_energy_and_motion": "Mg 55%, S 45%; stretches Mg–S"}, {"frequency_cm-1": 336, "symmetry": "A″", "area_percent_of_strongest": 22, "kinetic_energy_and_motion": "Mg 59%, S 40%; stretches Mg–S"}], "optical_modes_by_where_symmetry_allows_them": {"Raman and infrared": "16A′ + 17A″"}, "mean_electronic_permittivity": 4.1}, "structure": {"cell": {"a": 7.143, "b": 12.379, "c": 7.138, "beta": 109.4}, "sites": [["Mg", "4a", 0, 0.0774, 0], ["Mg", "4a", 0.0032, 0.2436, 0.5133], ["Mg", "4a", 0.0176, 0.4162, 0.0138], ["Se", "4a", 0.3811, 0.0839, 0.1337], ["Se", "4a", 0.3824, 0.2525, 0.6336], ["S", "4a", 0.3818, 0.4186, 0.1342]], "relaxed_in": "r²SCAN+rVV10", "starting_structure": "a calculated one from the Alexandria database"}, "ground_state": {"method": "r²SCAN+rVV10", "program": "dft", "energy_above_hull_meV_per_atom": 39, "magnetic_order": "none"}, "notes_on_the_results": {"notes": ["The line at 277 cm⁻¹ is 70% as strong as the strongest, so the calculation's error could make them change places.", "A spectrum might not resolve the strongest and the line at 301.3 cm⁻¹. As one line, they would have an efficiency of 13.0 × 10⁻⁹ per cm and steradian, but only vibrations that symmetry makes equal count as one line here.", "In the vibration at 301 cm⁻¹, with the largest move of an atom taken as 0.1 Å, the first-order changes of length include +0.01 to +0.07 Å for Mg–S (2.45 to 2.46 Å long) and −0.08 to +0.02 Å for Mg–Se (2.56 to 2.57 Å long).", "For the three strongest lines, the sites with at least 15% of the kinetic energy are: Mg1 (66%) in the A′ line at 301 cm⁻¹; Mg2 (63%) and Se2 (21%) in the A′ line at 277 cm⁻¹; Mg3 (59%) and Mg2 (18%) in the A″ line at 281 cm⁻¹. An element's sites are numbered in the structure's order.", "Polar modes are given at their transverse frequencies, with only the Raman area that is scattered within about 15 cm⁻¹ of those. Their longitudinal and oblique waves scatter at other frequencies, up to 388 cm⁻¹, and are left out of the lines, the total and the shares.", "A separate calculation of its harmonic spectrum, by frozen waves, found no imaginary mode at its own wavevectors."]}, "run_times": {"this_property": ["r²SCAN+rVV10 finite-difference Γ-point phonons with their ground state (12 atoms, 36 k-points): 93 s on 16 vCPUs (AMD EPYC).", "r²SCAN DFPT permittivity and Born charges with their ground state (12 atoms, 36 k-points, further k-points of its own for the field's response): 87 s on 4 vCPUs (Intel Xeon Platinum 8259CL).", "r²SCAN DFPT Raman tensors and χ⁽²⁾ with their ground state (12 atoms, 3×3×3 k-mesh, 5×5×5 k-mesh for the density and further k-points of its own for the field's response): 3.0 min on 16 vCPUs (AMD EPYC).", "Together these used 79 vCPU-minutes."]}}